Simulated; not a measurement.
{"formula": "Ti3PdZn2", "space_group": "Pmmm", "property": "orbital make-up of the electronic states", "method": {"name": "r²SCAN, with Löwdin's projections of the states", "program": "our DFT code", "known_error": "In our tests on 61 crystals, our DFT code and VASP agreed within 0.05 eV on a centre and 1 point on a share nine times in ten, but another choice of orbitals often changes a share by 10 to 60% of itself, and typically moves a centre by 0.1 eV, or by 0.3 for an early metal's d and 0.7 for a metal's p."}, "notes": ["Our DFT code projects the states on free atoms' orbitals, made orthogonal by Löwdin's method, and our own script averages over energy, so counts and shares are approximate.", "A shell's centre is the mean energy of the middle 80% of its filled states, over all its element's atoms, and its marks are the means around their 10% and 90% points. Its count includes its share of the bonds, so a formally empty shell has one too.", "In our tests against measurement (in arXiv:1505.05245 and arXiv:2007.11150), r²SCAN put the d states of Zn and Cd 1.6 to 3.2 eV too high.", "Energies are from the Fermi level, and states are counted down to −12 eV, or −17 for Ti 3d and Zn 3d. A shell may have gaps between its marks, so its centre is a mean and needn't be a level. Weight in a distant band can pull a mark far out, and the centre too.", "Densities of states are of both spins, and are converged to about 5%, except beside narrow peaks and in dips. Those at the Fermi level are averaged over about 0.1 eV, so beside a steep edge they take in its tail.", "The rest of the states lies in shells that aren't named, such as most elements' outer s, or in no orbital, as between the atoms. Most metals' empty p shells aren't projected on, so their neighbours' counts and shares take in part of that weight.", "The remaining notes are on the crystal's structure and ground state.", "r²SCAN can give a metal moments that are too large, or that the real one lacks, and can choose the wrong order."], "caution": "The crystal's structure or ground state is in some doubt; see the notes after the results.", "values": {"filled_shells": {"Ti 3d": {"electrons_per_atom": 3.1, "centre_eV": -1.52, "lower_mark_eV": -4.4, "upper_mark_eV": -0.3}, "Pd 4d": {"electrons_per_atom": 9.2, "centre_eV": -3.8, "lower_mark_eV": -4.9, "upper_mark_eV": -2.4}, "Zn 3d": {"electrons_per_atom": 9.9, "centre_eV": -7.24, "lower_mark_eV": -7.5, "upper_mark_eV": -7.0}}, "states_at_the_fermi_level_per_eV_per_atom": 0.63, "mean_states_per_eV_per_atom_in_ranges_from_the_fermi_level": {"−1.5 to 0 eV": 0.84, "−0.3 to 0 eV": 0.71, "0 to 0.3 eV": 0.54, "0 to 1.5 eV": 0.78}, "shares_at_the_fermi_level_percent": {"Ti 3d": 75, "Pd 4d": 6, "Zn 3d": 1, "the rest": 19}, "states_at_the_fermi_level_per_eV_per_atom_of_its_element": {"Ti 3d": 0.94, "Pd 4d": 0.22, "Zn 3d": 0.017}}, "structure": {"cell": {"a": 2.809, "b": 3.895, "c": 8.441}, "sites": [["Ti", "1a", 0, 0, 0], ["Ti", "2q", 0, 0, 0.3326], ["Pd", "1h", 0.5, 0.5, 0.5], ["Zn", "2t", 0.5, 0.5, 0.1675]], "relaxed_in": "r²SCAN", "starting_structure": "a calculated one from the Alexandria database"}, "ground_state": {"method": "r²SCAN", "program": "our DFT code", "energy_above_hull_meV_per_atom": 26, "magnetic_order": "antiferromagnetic"}, "notes_on_the_results": {"notes": ["Within 1.5 eV of the Fermi level the density of states, per eV and atom and averaged over about 0.1 eV, is highest (1.12) at +0.80 eV. It stays above half of that from +0.33 to +1.23 eV. Within 1.5 eV of the Fermi level it is lowest (0.50) at +0.20 eV.", "The remaining notes are on the crystal's structure and ground state.", "The crystal's relaxation began in space group P4/mmm with 6 atoms in the primitive cell, and didn't keep that symmetry.", "Against the structure on which the magnetic orders were first compared, the lowest one's relaxation strains the crystal by up to 19.0%."]}, "run_times": {"this_property": ["Our DFT code, r²SCAN single point with density of states (12 atoms, 325 k-points, 1,656-point k-mesh for the density of states, spin-polarised): 27 s on 16 vCPUs (AMD EPYC)."]}}